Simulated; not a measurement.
{"formula": "Y2BeO4", "space_group": "Pnma", "property": "electric field gradients and quadrupole couplings", "method": {"name": "r²SCAN", "program": "dft", "known_error": "In our tests on 74 crystals, 83 quadrupole couplings of various elements lay typically 10% from the measured ones, and within 25% four times in five, though small ones can be far off."}, "notes": ["The gradients are for atoms at rest. Vzz is the tensor's principal value of largest size. A coupling is the size of eQVzz/h, for the isotope's tabulated quadrupole moment Q (Stone, IAEA, INDC(NDS)-0833, 2021). A site's number counts its element's sites in the structure's order.", "The remaining notes are on the crystal's structure and ground state.", "The gap in r²SCAN is typically 20 to 30% too narrow, by our tests."], "values": {"sites": {"Y1": {"Vzz_1e21_V_per_m2": 10.2, "asymmetry": 0.47}, "Y2": {"Vzz_1e21_V_per_m2": 9.96, "asymmetry": 0.24}, "Be": {"Vzz_1e21_V_per_m2": 1.24, "asymmetry": 0.08, "isotope": "9Be", "quadrupole_coupling_size_MHz": 1.59, "highest_NQR_line_MHz": 0.795}, "O1": {"Vzz_1e21_V_per_m2": 1.0, "asymmetry": 0.01, "Vzz_axis": "at 88° to its shortest bond (to Y)", "isotope": "17O", "quadrupole_coupling_size_MHz": 0.622, "highest_NQR_line_MHz": 0.187}, "O2": {"Vzz_1e21_V_per_m2": 0.45, "asymmetry": 0.29, "Vzz_axis": "at 40° to its shortest bond (to Be)", "isotope": "17O", "quadrupole_coupling_size_MHz": 0.277, "highest_NQR_line_MHz": 0.082}, "O3": {"Vzz_1e21_V_per_m2": -2.64, "asymmetry": 0.35, "Vzz_axis": "at 87° to its shortest bond (to Be)", "isotope": "17O", "quadrupole_coupling_size_MHz": 1.63, "highest_NQR_line_MHz": 0.479}, "O4": {"Vzz_1e21_V_per_m2": -3.18, "asymmetry": 0.12, "Vzz_axis": "at 84° to its shortest bond (to Be)", "isotope": "17O", "quadrupole_coupling_size_MHz": 1.97, "highest_NQR_line_MHz": 0.589}}}, "structure": {"cell": {"a": 10.402, "b": 3.535, "c": 9.884}, "sites": [["Y", "4c", 0.0902, 0.25, 0.1769], ["Y", "4c", 0.1165, 0.25, 0.5887], ["Be", "4c", 0.1951, 0.25, 0.8741], ["O", "4c", 0.0142, 0.25, 0.3853], ["O", "4c", 0.0467, 0.25, 0.8511], ["O", "4c", 0.2502, 0.25, 0.0176], ["O", "4c", 0.279, 0.25, 0.7446]], "relaxed_in": "r²SCAN", "starting_structure": "a measured one from the Crystallography Open Database"}, "ground_state": {"method": "r²SCAN", "program": "dft", "energy_above_hull_meV_per_atom": 29, "magnetic_order": "none"}, "notes_on_the_results": {"notes": ["By Löwdin's projections, O1's p orbital along the axis of Vzz holds 1.66 electrons, and the two across it 1.67 each on average; O3's p orbital along the axis of Vzz holds 1.72 electrons, and the two across it 1.67 each on average; O4's p orbital along the axis of Vzz holds 1.72 electrons, and the two across it 1.67 each on average. These counts move charge from anions to cations, so they compare only between sites with like neighbours, and to about 0.03 electron. In our tests an imbalance of under 0.2 electron followed the gradient poorly."]}, "run_times": {"this_property": ["r²SCAN single point with electric field gradients (28 atoms, 108 k-points): 7 s on 16 vCPUs (AMD EPYC).", "r²SCAN single point (28 atoms, 108 k-points): 20 s on 16 vCPUs (AMD EPYC).", "Together these used 7.2 vCPU-minutes."]}}